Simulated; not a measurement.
{"formula": "YMn12C6", "space_group": "R-3m", "property": "orbital make-up of the electronic states", "method": {"name": "r²SCAN, with Löwdin's projections of the states", "program": "our DFT code", "known_error": "In our tests on 61 crystals, our DFT code and VASP agreed within 0.05 eV on a centre and 1 point on a share nine times in ten, but another choice of orbitals often changes a share by 10 to 60% of itself, and typically moves a centre by 0.1 eV, or by 0.3 for an early metal's d and 0.7 for a metal's p."}, "notes": ["Our DFT code projects the states on free atoms' orbitals, made orthogonal by Löwdin's method, and our own script averages over energy, so counts and shares are approximate.", "A shell's centre is the mean energy of the middle 80% of its filled states, over all its element's atoms, and its marks are the means around their 10% and 90% points. Its count includes its share of the bonds, so a formally empty shell has one too.", "Energies are from the Fermi level, and states are counted down to −12 eV, or −17 for Y 4d and C 2p. A shell may have gaps between its marks, so its centre is a mean and needn't be a level. Weight in a distant band can pull a mark far out, and the centre too.", "Densities of states are of both spins, and are converged to about 5%, except beside narrow peaks and in dips. Those at the Fermi level are averaged over about 0.1 eV, so beside a steep edge they take in its tail.", "The rest of the states lies in shells that aren't named, such as most elements' outer s, or in no orbital, as between the atoms. Most metals' empty p shells aren't projected on, so their neighbours' counts and shares take in part of that weight.", "The d shell of Y is wide enough to take in part of the neighbours' states, so its weight in the filled states and at the Fermi level can be too high.", "The remaining notes are on the crystal's structure and ground state.", "r²SCAN can give a metal moments that are too large, or that the real one lacks, and can choose the wrong order."], "caution": "The crystal's structure or ground state is in some doubt; see the notes after the results.", "structure": {"cell": {"a": 9.394, "c": 7.606}, "sites": [["Y", "3a", 0, 0, 0], ["Mn", "18g", 0.3667, 0, 0.5], ["Mn", "18h", 0.0901, 0.9099, 0.3646], ["C", "18h", 0.1512, 0.8488, 0.6252]], "relaxed_in": "r²SCAN", "starting_structure": "a calculated one from the Alexandria database"}, "values": {"filled_shells": {"Y 4d": {"electrons_per_atom": 2.1, "centre_eV": -2.78, "lower_mark_eV": -8.3, "upper_mark_eV": -0.6}, "Mn 3d": {"electrons_per_atom": 5.7, "centre_eV": -2.55, "lower_mark_eV": -5.4, "upper_mark_eV": -0.7}, "C 2p": {"electrons_per_atom": 3.5, "centre_eV": -5.06, "lower_mark_eV": -6.9, "upper_mark_eV": -2.3}}, "states_at_the_fermi_level_per_eV_per_atom": 0.39, "mean_states_per_eV_per_atom_in_ranges_from_the_fermi_level": {"−1.5 to 0 eV": 0.84, "−0.3 to 0 eV": 0.38, "0 to 0.3 eV": 0.41, "0 to 1.5 eV": 0.72}, "shares_at_the_fermi_level_percent": {"Mn 3d": 82, "C 2p": 7, "Y 4d": 4, "the rest": 7}, "states_at_the_fermi_level_per_eV_per_atom_of_its_element": {"Y 4d": 0.29, "Mn 3d": 0.51, "C 2p": 0.084}}, "ground_state": {"method": "r²SCAN", "program": "our DFT code", "energy_above_hull_meV_per_atom": 158, "magnetic_order": "antiferromagnetic", "kind_of_order_is_decided_in_this_method": false}, "notes_on_the_results": {"notes": ["Within 1.5 eV of the Fermi level the density of states, per eV and atom and averaged over about 0.1 eV, is highest (1.20) at −1.15 eV. Within 1.5 eV of the Fermi level it is lowest (0.38) at −0.20 eV.", "The remaining notes are on the crystal's structure and ground state.", "The magnetic order is undecided, since the lowest states are too close to rank with confidence.", "Against the structure on which the magnetic orders were first compared, the lowest one's relaxation strains the crystal by up to 3.4% and shifts atoms by up to 0.06 Å."]}, "run_times": {"this_property": ["Our DFT code, r²SCAN single point with density of states (38 atoms, 5×5×5 k-mesh, 9×9×9 k-mesh for the density of states, spin-polarised): 3.0 min on 16 vCPUs (Intel Xeon)."]}}